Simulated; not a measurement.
{"formula": "CeNiSi2", "space_group": "Cmcm", "property": "Bader charges", "method": {"name": "r²SCAN, with Bader's analysis of the density", "program": "our DFT code", "known_error": "In our tests on over 100 crystals, our DFT code's and VASP's mean charges of an element differed by 0.01 e in the median, and by about 0.3 e at most, in perchlorates, where our DFT code's match a calculation with all the electrons."}, "notes": ["Sites are numbered by element in the order of the structure's list, and are given only where an element's atoms differ by 0.05 e or more.", "A Bader charge is not an oxidation state: in a salt it's usually smaller, and in an alloy it also counts how the atoms share the space.", "Our own script averages the atoms' charges, and gives any maximum of the density on a bond between two like atoms of a non-metal or metalloid to those atoms.", "Electrons between the atoms, as in an electride, count as an atom's unless the density has a maximum there.", "The remaining notes are on the crystal's structure and ground state.", "r²SCAN leaves the 4f electron of trivalent Ce at the Fermi level, which can make an insulator a metal. A partly filled 4f shell has several states in r²SCAN, and a calculation can end in one that is up to 0.1 eV per atom above the lowest.", "r²SCAN can give a metal moments that are too large, or that the real one lacks, and can choose the wrong order."], "structure": {"cell": {"a": 4.12, "b": 16.306, "c": 4.045}, "sites": [["Ce", "4c", 0, 0.1067, 0.25], ["Ni", "4c", 0, 0.3186, 0.25], ["Si", "4c", 0, 0.4596, 0.25], ["Si", "4c", 0, 0.7506, 0.25]], "relaxed_in": "r²SCAN", "starting_structure": "a calculated one from the Materials Project"}, "values": {"mean_charges_e": {"Ce": 1.47, "Ni": -0.84, "Si": -0.32}, "charges_of_unlike_sites_e": {"Si1": -0.69, "Si2": 0.06}, "mean_basin_volumes_Å3": {"Ce": 19.4, "Ni": 14.4, "Si": 17.1}}, "ground_state": {"method": "r²SCAN", "program": "our DFT code", "energy_above_hull_meV_per_atom": 0, "magnetic_order": "antiferromagnetic"}, "run_times": {"this_property": ["Our DFT code, r²SCAN single point with Bader charges (16 atoms, 336 k-points, spin-polarised): 3.8 min on 16 vCPUs (AMD EPYC)."]}}